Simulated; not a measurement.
{"material": "amorphous As₅₀Sb₁₄Se₃₆", "nominal_atomic_percent": {"As": 50.0, "Sb": 14.0, "Se": 36.0}, "how_its_cells_were_made": "A learned potential (a NEP) cooled 6 melts of about 100 atoms (starting temperature 1200 K) at 0.7 K/ps, under 0.3 GPa, and another, PET-MAD, annealed them. VASP, in r²SCAN+rVV10 without spin, then relaxed each glass's atoms and volume at 0 K. The melts were cooled under a load, which was chosen to bring six trial glasses near their measured densities. So fast a quench leaves more disorder than a real glass has, and the composition may really crystallise or unmix.", "cell": "Number 1 of 6. One cell's values scatter about the glass's.", "atoms_in_the_cell": {"As": 50, "Sb": 14, "Se": 36}, "structure": {"method": "A learned potential's quench, last relaxed in r²SCAN+rVV10 by our DFT code.", "cubic_cell_side_angstrom": 14.338, "positions_angstrom": {"As": [[6.49, 12.47, 7.43], [10.24, 9.74, 4.14], [14.21, 10.29, 11.37], [5.33, 9.5, 1.36], [0.62, 11.03, 8.05], [14.08, 7.61, 7.42], [5.5, 13.1, 9.63], [3.29, 11.96, 9.66], [11.89, 1.77, 2.23], [13.05, 5.73, 4.48], [13.17, 3.52, 7.42], [4.54, 7.06, 0.96], [13.28, 8.74, 2.46], [9.44, 12.09, 4.23], [5.47, 10.97, 13.71], [9.35, 8.44, 9.68], [2.28, 13.81, 6.52], [13.15, 10.43, 13.6], [10.51, 13.04, 2.19], [6.48, 9.45, 8.26], [3.01, 10.22, 1.49], [10.11, 7.39, 1.61], [8.5, 14.05, 7.63], [6.4, 4.62, 5.45], [14.26, 13.12, 6.89], [8.72, 10.52, 10.94], [11.87, 1.49, 8.01], [6.77, 10.47, 3.25], [4.26, 0.7, 8.76], [7.07, 5.62, 9.03], [4.62, 3.89, 7.07], [14.08, 12.77, 11.62], [10.28, 3.62, 4.78], [2.94, 11.49, 7.26], [6.98, 7.85, 10.07], [11.93, 6.88, 6.41], [7.09, 1.53, 6.62], [4.0, 2.89, 13.58], [9.53, 0.96, 2.38], [11.06, 9.64, 1.79], [9.58, 3.91, 7.12], [12.75, 3.39, 5.02], [12.69, 13.88, 3.0], [8.08, 5.87, 6.76], [12.05, 6.16, 0.67], [3.85, 12.41, 0.64], [9.72, 1.21, 4.81], [11.47, 5.16, 8.09], [11.95, 0.2, 5.25], [5.99, 2.47, 8.61]], "Sb": [[1.59, 2.82, 10.04], [8.32, 7.97, 13.93], [0.54, 5.03, 12.74], [11.29, 3.08, 13.2], [3.31, 9.64, 12.7], [10.86, 11.87, 9.86], [8.98, 2.53, 10.38], [3.72, 0.82, 3.26], [1.12, 3.14, 1.84], [2.03, 10.2, 4.05], [4.67, 8.28, 6.58], [11.65, 7.29, 12.57], [7.31, 3.83, 14.26], [1.13, 6.1, 5.57]], "Se": [[1.93, 3.15, 4.2], [11.59, 2.4, 10.26], [13.97, 9.72, 6.3], [10.49, 4.31, 0.97], [5.67, 4.19, 12.31], [4.54, 7.35, 12.89], [5.58, 14.11, 5.86], [14.24, 8.46, 0.22], [5.67, 1.94, 0.71], [6.59, 5.99, 1.43], [2.49, 5.07, 11.03], [1.93, 7.59, 3.57], [11.68, 12.95, 12.05], [14.08, 10.93, 2.89], [0.28, 2.45, 12.24], [9.04, 1.74, 12.89], [3.95, 9.67, 10.08], [8.82, 9.45, 7.53], [13.7, 0.09, 8.83], [5.08, 10.45, 4.91], [13.24, 6.04, 10.96], [3.35, 1.13, 10.94], [5.28, 6.57, 4.69], [1.89, 13.48, 4.18], [8.39, 0.04, 10.0], [12.41, 9.74, 9.91], [9.26, 6.2, 12.22], [9.62, 10.17, 13.13], [4.75, 5.83, 8.48], [8.12, 8.58, 3.9], [0.41, 12.25, 13.89], [2.97, 4.64, 0.63], [5.31, 13.15, 2.35], [2.28, 0.91, 1.07], [12.52, 1.11, 0.04], [11.18, 12.37, 5.87]]}}, "density": {"method": "The volume that VASP's r²SCAN+rVV10 gave after the learned potential's quench.", "known_error": "It was about 4% under the measured density in 32 chalcogenide glasses and films.", "g_per_cm3": 4.67}, "thermal_conductivity": {"method": "Calculated by the harmonic theory of Allen and Feldman, in r²SCAN+rVV10 without spin, by our plane-wave PAW DFT code. That relaxed the cell's atoms again at its volume, to 0.003 eV/Å, and found its force constants by perturbation theory, at 300 eV and Γ. They were interpolated to 4×4×4 wavevectors, with the long-ranged forces of the Born charges. A mode's diffusivity sums its couplings to the others by the heat flux, and we gave that sum's delta function a Gaussian's standard deviation of 0.4 meV, which is four spacings of the lower half of the modes. The modes have Bose–Einstein statistics, and the structure is frozen at every temperature. Anharmonicity, the long free paths of sound waves, any electrons' heat and a film's interfaces are left out.", "known_error": "It usually reads low, and it failed its check on changes. For about 35 chalcogenide glasses and films at room temperature, it gave a median of about 0.75 of the measured value, and 0.6 to 1.15 for eight in ten. Most bulk selenides read about 0.7, as did Ge₂Sb₂Te₅, the best-measured film, while one laboratory's films and two Te-rich glasses mostly read high. It followed the changes among bulk Ge–Ga–Se glasses, but among like tellurides it did worse than assuming none. Other temperatures are unchecked, and many such glasses soften or crystallise below 600 K.", "at_300_k_w_per_m_k": 0.145, "along_x_y_and_z_at_300_k_w_per_m_k": [0.137, 0.172, 0.128], "by_temperature_w_per_m_k": {"100 K": 0.131, "150 K": 0.139, "200 K": 0.143, "250 K": 0.144, "300 K": 0.145, "400 K": 0.146, "500 K": 0.147, "600 K": 0.147}}, "dielectric_response": {"method": "Perturbation theory in r²SCAN+rVV10 by our DFT code, on one shifted k-point, with the ions' part from the harmonic modes at Γ. One soft mode can dominate that part in a cell.", "known_error": "These weren't checked against measurements, and defect levels in a quenched cell's gap can inflate them. In 99 chalcogenide cells the electronic constant was a median 6% above that of a method in VASP, and the static one 9%. In this cell, the program warned that the k-points may be too few for this response.", "electronic_dielectric_constant": 9.96, "static_dielectric_constant": 16.1, "mean_born_charges_e": {"As": 0.45, "Sb": 2.56, "Se": -1.62}}, "run_times": ["r²SCAN+rVV10 relaxation, perturbation theory with a field and Allen–Feldman sums in our DFT code (100 atoms): 1,240 s on 16 vCPUs (AMD EPYC)."]}